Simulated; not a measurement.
{"formula": "CrIrBe4", "space_group": "F-43m", "property": "orbital make-up of the electronic states", "method": {"name": "r²SCAN, with Löwdin's projections of the states", "program": "our DFT code", "known_error": "In our tests on 61 crystals, our DFT code and VASP agreed within 0.05 eV on a centre and 1 point on a share nine times in ten, but another choice of orbitals often changes a share by 10 to 60% of itself, and typically moves a centre by 0.1 eV, or by 0.3 for an early metal's d and 0.7 for a metal's p."}, "notes": ["Our DFT code projects the states on free atoms' orbitals, made orthogonal by Löwdin's method, and our own script averages over energy, so counts and shares are approximate.", "A shell's centre is the mean energy of the middle 80% of its filled states, over all its element's atoms, and its marks are the means around their 10% and 90% points. Its count includes its share of the bonds, so a formally empty shell has one too.", "Energies are from the Fermi level, and states are counted down to −12 eV, or −17 for Cr 3d. A shell may have gaps between its marks, so its centre is a mean and needn't be a level. Weight in a distant band can pull a mark far out, and the centre too.", "Densities of states are of both spins, and are converged to about 5%, except beside narrow peaks and in dips. Those at the Fermi level are averaged over about 0.1 eV, so beside a steep edge they take in its tail.", "The rest of the states lies in shells that aren't named, such as most elements' outer s, or in no orbital, as between the atoms. Most metals' empty p shells aren't projected on, so their neighbours' counts and shares take in part of that weight.", "These states are calculated without spin–orbit coupling, which would split Ir 5d.", "The remaining notes are on the crystal's structure and ground state.", "r²SCAN can give a metal moments that are too large, or that the real one lacks, and can choose the wrong order."], "structure": {"cell": {"a": 6.116}, "sites": [["Cr", "4a", 0, 0, 0], ["Ir", "4c", 0.25, 0.25, 0.25], ["Be", "16e", 0.6249, 0.6249, 0.6249]], "relaxed_in": "r²SCAN", "starting_structure": "a calculated one from the Alexandria database"}, "values": {"filled_shells": {"Cr 3d": {"electrons_per_atom": 4.9, "centre_eV": -2.4, "lower_mark_eV": -5.2, "upper_mark_eV": -0.7}, "Ir 5d": {"electrons_per_atom": 7.8, "centre_eV": -3.76, "lower_mark_eV": -5.8, "upper_mark_eV": -1.4}}, "states_at_the_fermi_level_per_eV_per_atom": 0.16, "mean_states_per_eV_per_atom_in_ranges_from_the_fermi_level": {"−1.5 to 0 eV": 0.33, "−0.3 to 0 eV": 0.14, "0 to 0.3 eV": 0.22, "0 to 1.5 eV": 0.34}, "shares_at_the_fermi_level_percent": {"Cr 3d": 44, "Ir 5d": 24, "the rest": 32}, "states_at_the_fermi_level_per_eV_per_atom_of_its_element": {"Cr 3d": 0.43, "Ir 5d": 0.23}}, "ground_state": {"method": "r²SCAN", "program": "our DFT code", "energy_above_hull_meV_per_atom": 0, "magnetic_order": "ferromagnetic"}, "notes_on_the_results": {"notes": ["Within 1.5 eV of the Fermi level the density of states, per eV and atom and averaged over about 0.1 eV, is highest (0.54) at −0.65 eV. Within 1.5 eV of the Fermi level it is lowest (0.14) at −0.20 eV."]}, "run_times": {"this_property": ["Our DFT code, r²SCAN single point with density of states (6 atoms, 10×10×10 k-mesh, 19×19×19 k-mesh for the density of states, spin-polarised): 21 s on 4 vCPUs (AMD EPYC)."]}}